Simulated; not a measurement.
{"formula": "Ni2B", "space_group": "I4/mcm", "property": "relaxed structure and ground state", "method": {"name": "BLYP", "program": "dft", "in_general": "The crystal is relaxed with density functional theory in a plane-wave PAW code, using BLYP, a GGA functional, with spin. DFT starts from a learned potential's guess (PET-MAD or PET-OMat) where that lies near the starting structure, and from the starting structure too where the guess goes far. A few collinear magnetic orders are tried wherever a moment survives, and the relaxation keeps the starting symmetry unless such an order lowers it. All this is at 0 K, for perfectly ordered crystals, without zero-point energy, spin–orbit coupling, a Hubbard U or long-range dispersion forces."}, "values": {"volume_Å3_per_atom": 9.21, "density_g_per_cm3": 7.71, "formation_energy_eV_per_atom": -0.157, "band_gap_eV": 0.0, "magnetic_order": "none"}, "structure": {"cell": {"a": 5.021, "c": 4.382}, "sites": [["Ni", "8h", 0.1723, 0.6723, 0], ["B", "4a", 0, 0, 0.25]], "relaxed_in": "BLYP", "starting_structure": "a measured one from the Crystallography Open Database", "before_relaxation": {"space_group": "I4/mcm", "cell": {"a": 4.991, "c": 4.247}, "sites": [["Ni", "8h", 0.1677, 0.6677, 0], ["B", "4a", 0, 0, 0.25]]}}, "measured": ["Measured at an unlisted temperature: a = 4.991 Å and c = 4.247 Å (Havinga et al., Journal of the Less Common Metals, 1972; COD 1511265). The relaxed volume is 4.4% larger. In the measured cell, the relaxed fractional coordinates put every atom within 0.04 Å of its measured place."], "notes_on_the_results": {"notes": ["Relaxed Ni₂B: space group I4/mcm, 6 atoms in the primitive cell, 9.21 Å³ per atom, 7.71 g/cm³", "Neighbours: Ni has 4 B at 2.16 Å and 11 Ni (3 at 2.45, 4 at 2.63 and 4 at 2.79 Å). B has 8 Ni at 2.16 Å and 2 B at 2.19 Å.", "Formation energy: −0.157 eV per atom, from ferromagnetic fcc Ni (space group Fm-3m) and α-rhombohedral B (space group R-3m).", "Magnetism: no moments. No lower state came from starting with parallel spins.", "Band gap (BLYP): none, so it is a metal. The density of states at the Fermi level, averaged over about 0.1 eV, is 0.63 per eV per atom."]}, "run_times": {"this_calculation": ["BLYP single point, 5 runs (6 atoms): from 5 s (576 k-points, light settings) to 7 s (12×12×12 k-mesh) on 4 vCPUs (AMD EPYC), summing to 30 s.", "BLYP relaxation (6 atoms, 9×9×9 k-mesh, 6 steps): 9 s on 4 vCPUs (AMD EPYC).", "BLYP single point with band energies (6 atoms, 768 k-points, bands at 349 k-points): 15 s on 4 vCPUs (AMD EPYC).", "Together these used 3.6 vCPU-minutes."]}}